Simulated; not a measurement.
{"formula": "Tl2Te3O7", "space_group": "P-1", "property": "elastic stiffness", "method": {"name": "r²SCAN, from the stresses under strains of about 1% with the atoms relaxed, at 0 K", "program": "dft", "known_error": "In our tests of r²SCAN on semiconductors and insulators without moments, the bulk modulus was typically 6% from the measured one (167 crystals), and the shear modulus 4%, mostly too high (57)."}, "notes": ["The constants are the independent ones, in Voigt's notation, with x along a and y in the plane of a and b.", "The first three moduli are a polycrystal's, as Hill's means of Reuss's and Voigt's bounds, and they give the sound speeds and the Debye temperature. The hydrostatic bulk modulus is a single crystal's, in the limit of zero pressure. The minimum conductivity is Cahill's estimate of what vibrations alone would carry in the same solid fully disordered, at high temperature, and isn't the crystal's.", "An elastically stable crystal can still have unstable vibrations.", "The values leave out spin–orbit coupling.", "The remaining notes are on the crystal's structure and ground state.", "The gap in r²SCAN is typically 20 to 30% too narrow, by our tests."], "values": {"bulk_modulus_GPa": 23.7, "shear_modulus_GPa": 14.7, "young_modulus_GPa": 36.5, "poisson_ratio": 0.24, "elastically_stable": true, "elastic_constants_GPa": {"C11": 83.2, "C12": 9.0, "C13": 10.4, "C22": 47.4, "C23": 10.1, "C33": 37.1, "C44": 11.7, "C55": 11.7, "C66": 13.3, "C14": 6.2, "C15": 2.4, "C16": 0.9, "C24": 0.7, "C25": -0.1, "C26": 2.0, "C34": 2.9, "C35": -0.2, "C36": 0.0, "C45": -2.2, "C46": -0.8, "C56": 4.8}, "density_g_per_cm3": 6.77, "hydrostatic_bulk_modulus_GPa": 22.2, "bulk_modulus_bounds_GPa": [22.2, 25.2], "shear_modulus_bounds_GPa": [12.8, 16.6], "universal_anisotropy_index": 1.6, "bulk_over_shear_modulus": 1.61, "young_moduli_along_x_y_z_GPa": [75.8, 43.8, 33.7], "linear_compressibilities_along_x_y_z_per_TPa": [8.66, 15.2, 21.3], "longitudinal_sound_speed_km_per_s": 2.53, "transverse_sound_speed_km_per_s": 1.47, "mean_sound_speed_km_per_s": 1.63, "debye_temperature_K": 184, "minimum_lattice_thermal_conductivity_W_per_m_K": 0.44}, "structure": {"cell": {"a": 6.881, "b": 7.507, "c": 10.036, "alpha": 92.34, "beta": 108.75, "gamma": 113.09}, "sites": [["Tl", "2i", 0.1132, 0.3522, 0.1719], ["Tl", "2i", 0.2964, 0.5448, 0.5661], ["Te", "2i", 0.1309, 0.8529, 0.232], ["Te", "2i", 0.264, 0.0134, 0.6638], ["Te", "2i", 0.4882, 0.7104, 0.9843], ["O", "2i", 0.0517, 0.9691, 0.3669], ["O", "2i", 0.1081, 0.7431, 0.6294], ["O", "2i", 0.1544, 0.647, 0.32], ["O", "2i", 0.2354, 0.6543, 0.032], ["O", "2i", 0.3242, 0.0334, 0.8673], ["O", "2i", 0.349, 0.4009, 0.8782], ["O", "2i", 0.4428, 0.0379, 0.3097]], "relaxed_in": "r²SCAN", "starting_structure": "a calculated one from the Materials Project"}, "ground_state": {"method": "r²SCAN", "program": "dft", "energy_above_hull_meV_per_atom": 0, "magnetic_order": "none"}, "run_times": {"this_property": ["r²SCAN relaxation in a fixed cell for the elastic constants, 13 runs (24 atoms, 48 k-points): from 58 s (1 step) to 4.8 min (10 steps) on 4 vCPUs, summing to 30 min."]}}